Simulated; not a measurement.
{"formula": "La4CoInSn", "space_group": "Cmcm", "property": "magnetic ground state among collinear orders", "method": {"name": "r²SCAN", "program": "dft", "known_error": "On metals of V to Ni other than oxides and halides in our tests, it told rightly whether a magnet has a net moment or is an antiferromagnet in 82 of 96, made strong magnets' net moments 14% too large on average, and gave moments to 13 of 22 that have no magnetic order. Its competing phases and elements may have used any of our builds. Put on one zero, their energies agreed within 0.13 meV per atom in nine of ten, but about one magnetic run in fifty ended in another state."}, "notes": ["The values leave out spin–orbit coupling.", "r²SCAN puts the magnetic metals Cr, Fe and Co too low in energy beside many of their compounds, so one that has been made can seem unstable, most of all where that element is among its competing phases."], "values": {"magnetic_order": "none", "kind_of_order_is_decided_in_this_method": true, "net_moment_μB_per_formula_unit": 0.0}, "structure": {"cell": {"a": 7.17, "b": 17.428, "c": 7.138}, "sites": [["La", "4c", 0, 0.0745, 0.25], ["La", "4c", 0, 0.426, 0.25], ["La", "8d", 0.25, 0.25, 0], ["Co", "4c", 0, 0.2439, 0.25], ["In", "4c", 0, 0.8882, 0.25], ["Sn", "4c", 0, 0.6113, 0.25]], "relaxed_in": "r²SCAN", "starting_structure": "a calculated one from the Alexandria database"}, "ground_state": {"method": "r²SCAN", "program": "dft", "energy_above_hull_meV_per_atom": 96}, "notes_on_the_results": {"notes": ["No lower state came from starting with parallel or opposed spins."]}}